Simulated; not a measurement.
{"what": "Modifying a surface, as before an etch: added Cl, on bare Cu(100)", "coverage": "1 Cl atom in the cell, which is 1.0 per nm², or 1/16 for each (1×1) cell of the unreconstructed face", "series": "The coverage changes, through 1, 4, 8, 12 and 16 in the cell.", "method": "Plane-wave PAW DFT in our DFT code, with a smooth cutoff centred on 570 eV, a Γ-centred 3×3 mesh, a dipole correction, and Gaussian smearing of 0.2 eV, extrapolated to zero. Slabs and gases were relaxed in r²SCAN+rVV10. RPBE and rev-vdW-DF2 are single points on the r²SCAN+rVV10 structures and lattice, and of those only rev-vdW-DF2 has dispersion. The cell keeps the untreated lattice, so a modified layer can be strained. Energies have no zero-point, thermal or spin–orbit terms, and none is a barrier. Each slab's energy had a search for lower electronic states, spin-polarised ones included. Each gas is the lowest of a few shapes, in each functional's own lowest spin, which needn't be the measured ground state.", "starting_surface": "Cu₈₀, over 101.4 Å². The slab was cut from the bulk crystal, with 5 atomic layers. The lowest 2 are held at the bulk's places.", "search": "Basin hopping with short anneals, on the learned potentials PET-MAD-XS and PET-MAD-S (1.6), which have no spin, tried 6,575 structures, with the added atoms on the surface, in its bonds and beneath it. The lowest structures with other added elements were also tried here, first on a learned potential. The surface's own atoms could move, but none was added or lost. A structure didn't count if a molecule had come off, if two like added atoms had bonded, if one lay among the held atoms, or if it stood over 6 Å above the starting top. DFT calculated 4 of them and relaxed 2, with PET-MAD-S choosing the optimiser's steps. DFT ranked them without spin, apart from the few that had a search for lower states. The lowest in this cell needn't be the real surface's form, nor one that it can reach.", "known_errors": "This kind's check against measurements passed for structures, and missed for energies and levels. In r²SCAN+rVV10, 25 bond lengths of adatoms on metals, Si and Ge were off by a mean 1.3% (0.03 Å), and the commonest site was right in all 30 layers, though for I on Ni(100) the lowest structure was a rebuilt one, and not the measured overlayer. It overbound H, O, Cl and I on metals by a mean 12% of the bond to the free atom (0.41 eV in 14 cases, against a mark of 8%), and by 28% in the four with a halogen. On those 14, rev-vdW-DF2 erred by 12% and RPBE by 5%. They take the lowest calculated coverage, which can be below the measured one. In r²SCAN+rVV10, eight changes of a work function, ionisation energy or electron affinity were off by a mean 38% (0.51 eV, against a mark of 25%), and 11 of 12 measured signs were right. The largest error was 87% (2.6 eV), for O on diamond, where the search found a rebuilt layer that the real surface needn't have. Against nine measured enthalpies of reactions among main-group gases, the bare electronic energies were off by a mean 2% (0.16 eV) in r²SCAN+rVV10, 8% in RPBE, 5% in rev-vdW-DF2 and 2% in HSE06. Against four of tungsten's fluorides, which also lack spin–orbit coupling, r²SCAN+rVV10 overbound by a mean 7% (0.9 eV). Removal energies haven't been checked against measurements, and aren't etch rates. They can jump by several eV between coverages, with how well the hole heals. Of about 1,600 whose remaining atoms another calculation also reached, a fifth were over 10% lower with the rest in its lowest known form. RPBE's removal energies can be far below the others'. In one test each on Si, TiN and HfO₂, relaxing the slabs in RPBE at its own volume raised them by 1, 5 and 19% (up to 0.65 eV), which closed under a fifth of that difference. A second search, twice as hard and from another seed, ended over 0.05 eV a cell above or below the first in 3 of 78 plain overlayers, and in 33 of 76 rebuilt layers. Those 33 differed by a median 3% of the mean reaction energy (0.04 eV), and four by over 10%. On the same structures and one k-point, VASP differed from our DFT code by a mean 0.7% in both 173 reaction energies (0.01 eV) and 100 removal energies (0.03 eV).", "lowest_structure_in_r²SCAN+rVV10": "The added atoms lie on the surface, and break none of its back bonds.", "reaction_energies_eV (negative is downhill)": [{"reaction": "1/2 Cl₂(g) → Cl(surface)", "mean_from_the_starting_surface": {"r²SCAN+rVV10": -2.48, "RPBE": -1.63, "rev-vdW-DF2": -2.07}, "methods_on_its_sign": "they agree"}, {"reaction": "Cl(g) → Cl(surface)", "mean_from_the_starting_surface": {"r²SCAN+rVV10": -3.79, "RPBE": -2.93, "rev-vdW-DF2": -3.49}, "methods_on_its_sign": "they agree"}, {"reaction": "HCl(g) → Cl(surface) + 1/2 H₂(g)", "mean_from_the_starting_surface": {"r²SCAN+rVV10": -1.52, "RPBE": -0.73, "rev-vdW-DF2": -1.21}, "methods_on_its_sign": "they agree"}], "taking_off_an_atom": {"about": "The energy to take one atom of the surface into the gas, alone or with ligands from within 5 Å. PET-MAD-S ranked up to 12 unlike atoms that have enough within that reach, mostly with only their own and the nearest others, and DFT relaxed what the easiest of those left behind. That had no further search, so each value is an upper bound on its reaction's energy in this cell. A lone atom was taken from a modified site. Bonds and moves are net changes, since a like atom can drop into the hole. Only these products were tried.", "from_this_surface": [{"leaves_as": "Cu(g)", "its_unpaired_electrons_in_r²SCAN+rVV10": 1, "energy_eV": {"r²SCAN+rVV10": 4.54, "RPBE": 3.23, "rev-vdW-DF2": 3.91}, "methods_on_the_sign": "they agree", "bonds_cut": {"Cu–Cu": 8, "Cu–Cl": 1}, "atoms_tried": 1, "largest_move_of_the_rest_Å": 0.15}, {"leaves_as": "CuCl(g)", "its_unpaired_electrons_in_r²SCAN+rVV10": 0, "energy_eV": {"r²SCAN+rVV10": 4.59, "RPBE": 2.84, "rev-vdW-DF2": 3.83}, "methods_on_the_sign": "they agree", "bonds_cut": {"Cu–Cu": 8, "Cu–Cl": 3}, "its_ligands": "It had 1 of its 1 ligand already.", "atoms_tried": 2, "largest_move_of_the_rest_Å": 0.09}], "from_the_starting_surface": [{"leaves_as": "Cu(g)", "its_unpaired_electrons_in_r²SCAN+rVV10": 1, "energy_eV": {"r²SCAN+rVV10": 4.73, "RPBE": 3.5, "rev-vdW-DF2": 4.13}, "methods_on_the_sign": "they agree", "bonds_cut": {"Cu–Cu": 8}, "atoms_tried": 1, "largest_move_of_the_rest_Å": 0.03}]}, "the_modified_layer": {"about": "All in r²SCAN+rVV10, as means over each group. For the surface's own atoms, two numbers are the values before and after the modification. Bonds are judged by distance. A back bond joins two of the starting surface's atoms, other than H and terminal groups, and counts as broken once it's 25% longer or another atom has gone into it. ICOHP (more negative for a stronger covalent bond, and not a bond energy) and the bond order ICOBI come from our DFT code's own, still provisional projection, and compare only between bonds of the same elements. Bader's charges are left out where their basins are in doubt. Löwdin's depend on the projection, and show only trends.", "added_atoms": [{"atoms": "1 Cl, bonded to 4 Cu", "height_over_those_Å": 1.64, "Bader_charge_e": -0.58, "Löwdin_charge_e": -0.5, "Cl–Cu": {"length_Å": 2.454, "ICOHP_eV": -0.91, "ICOBI": 0.12}}], "lowest_and_highest_added_atom_over_the_starting_top_Å": [1.69, 1.69], "mean_distance_to_the_nearest_like_added_atom_Å": {"Cl": 10.07}, "the_surface's_atoms": [{"atoms": "4 Cu, bonded to 1 Cl of the added atoms", "rise_Å": 0.05, "Bader_charge_e": [-0.02, 0.13], "change_of_Löwdin_charge_e": 0.12, "back_bonds_an_atom": {"before": 8.0, "kept": 8.0}, "kept_back_bonds": {"to": "Cu", "length_Å": [2.499, 2.526], "ICOHP_eV": [-0.91, -0.85], "ICOBI": [0.129, 0.12]}}], "broken_back_bonds_in_the_cell": 0}, "levels_eV": {"work_function_before_and_after": {"r²SCAN+rVV10": [4.59, 4.68], "RPBE": [4.34, 4.44], "rev-vdW-DF2": [4.76, 4.84]}, "its_change": {"r²SCAN+rVV10": 0.09, "RPBE": 0.1, "rev-vdW-DF2": 0.09}}, "other_structures": {"others_that_r²SCAN+rVV10_relaxed_to_within_0.01_to_0.2_eV_a_cell": 0, "some_with_other_sites_or_bonds (which needn't be the next lowest)": [{"r²SCAN+rVV10_energy_above_this_one_eV_a_cell": 0.65, "added_atoms": "1 Cl bonded to 4 Cu. Broken bonds of the surface's own: 8. New ones: 7."}]}, "structure": {"about": "Relaxed in r²SCAN+rVV10, in Cartesian Å, and without its 32 deepest atoms.", "cell": [[10.07, 0.0, 0.0], [0.0, 10.07, 0.0], [0.0, 0.0, 27.0]], "added": ["Cl 7.55 7.55 10.78"], "others": ["Cu 8.84 6.26 9.14", "Cu 6.26 6.26 9.14", "Cu 8.84 8.84 9.13", "Cu 6.26 8.84 9.13", "Cu 1.26 1.26 9.08", "Cu 1.26 3.78 9.08", "Cu 3.78 1.26 9.08", "Cu 3.78 3.78 9.08", "Cu 8.81 1.27 9.07", "Cu 6.30 1.27 9.07", "Cu 1.27 6.30 9.07", "Cu 1.27 8.81 9.07", "Cu 3.76 8.81 9.07", "Cu 6.30 3.76 9.07", "Cu 8.81 3.76 9.07", "Cu 3.76 6.30 9.07", "Cu 10.06 5.05 7.37", "Cu 5.05 5.05 7.37", "Cu 10.06 10.06 7.37", "Cu 5.05 10.06 7.37", "Cu 7.55 5.05 7.36", "Cu 10.05 7.55 7.36", "Cu 5.05 7.55 7.36", "Cu 7.55 10.05 7.36", "Cu 2.52 2.52 7.35", "Cu 2.52 0.01 7.34", "Cu 5.03 2.52 7.34", "Cu 0.01 2.52 7.34", "Cu 2.52 5.03 7.34", "Cu 7.55 2.52 7.34", "Cu 2.52 7.55 7.34", "Cu 7.55 7.55 7.33", "Cu 3.78 3.78 5.57", "Cu 1.25 3.78 5.57", "Cu 1.25 1.25 5.57", "Cu 3.78 1.25 5.57", "Cu 3.78 6.29 5.56", "Cu 3.78 8.81 5.56", "Cu 6.29 3.78 5.56", "Cu 6.29 1.26 5.56", "Cu 8.81 3.78 5.56", "Cu 8.81 1.26 5.56", "Cu 1.26 6.29 5.56", "Cu 1.26 8.81 5.56", "Cu 6.29 6.29 5.56", "Cu 6.29 8.81 5.56", "Cu 8.81 6.29 5.56", "Cu 8.81 8.81 5.56"]}, "run_times": ["r²SCAN+rVV10 relaxation of the starting surface in our DFT code, with other functionals' single points (80 atoms): 1,246 s on 16 vCPUs (AMD EPYC).", "r²SCAN+rVV10 relaxations of a gas in our DFT code, with other functionals' single points, 6 runs (1 to 2 atoms): 29 to 339 s each on 8 vCPUs (AMD EPYC).", "relaxations with the treatment undone, on the learned potential PET-MAD-S (1.6): 32 s on 32 vCPUs (AMD EPYC).", "r²SCAN+rVV10 relaxations of the surfaces that products leave behind, in our DFT code, with other functionals' single points, 2 runs (79 atoms): 640 to 1,271 s each on 32 vCPUs (AMD EPYC).", "basin hopping on the learned potentials PET-MAD-XS and PET-MAD-S (1.6), 2 runs (81 atoms): 591 to 666 s each on 16 vCPUs (AMD EPYC, Intel Xeon).", "r²SCAN+rVV10 relaxations of a coverage's candidates in our DFT code, with other functionals' single points (81 atoms): 1,525 s on 32 vCPUs (AMD EPYC).", "relaxations with a learned potential, and not DFT (81 atoms): 1 s on one shared H100."]}